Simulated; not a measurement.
{"formula": "Ni3GeSe2S2", "space_group": "C2", "property": "electric field gradients and quadrupole couplings", "method": {"name": "r²SCAN", "program": "our DFT code", "known_error": "In our tests on 74 crystals, none a known magnet or with a U, 83 quadrupole couplings lay typically 10% from the measured ones, but small ones can be far off, and in four salts with nearly degenerate d orbitals Fe's Mössbauer splittings were mostly 1.6 to 3 times too large."}, "notes": ["The gradients are for atoms at rest. Vzz is the tensor's principal value of largest size. A coupling is the size of eQVzz/h, for the isotope's tabulated quadrupole moment Q (Stone, IAEA, INDC(NDS)-0833, 2021). A site's number counts its element's sites in the structure's order.", "The gradients are those of the magnetic state, whose order, uneven filling of the orbitals or slight distortion can give a site a gradient or an asymmetry that the structure's symmetry forbids. Where it makes a site's atoms differ, the largest is given. An NQR line leaves out the hyperfine field of that order, which would split it.", "The remaining notes are on the crystal's structure and ground state.", "r²SCAN's large moments can open a gap in a chalcogenide or pnictide of Fe, Co or Ni that is really a metal, as FeSe is, though a real gap may also be over twice as wide.", "r²SCAN can choose the wrong magnetic order, or give one to a crystal that really has none."], "caution": "Some of these results are doubtful; see the notes after them.", "structure": {"cell": {"a": 11.891, "b": 5.171, "c": 5.372, "beta": 115.61}, "sites": [["Ni", "2a", 0, 0, 0], ["Ni", "4c", 0.2483, 0.4447, 0.2158], ["Ge", "2b", 0, 0.4591, 0.5], ["Se", "4c", 0.1311, 0.7249, 0.3631], ["S", "4c", 0.1257, 0.2086, 0.8657]], "relaxed_in": "r²SCAN", "starting_structure": "a calculated one from the Open Quantum Materials Database"}, "values": {"sites": {"Ni1": {"Vzz_1e21_V_per_m2": 4.97, "asymmetry": 0.44, "isotope": "61Ni", "quadrupole_coupling_size_MHz": 19.5, "highest_NQR_line_MHz": 10.0}, "Ni2": {"Vzz_1e21_V_per_m2": 9.54, "asymmetry": 0.22, "isotope": "61Ni", "quadrupole_coupling_size_MHz": 37.4, "highest_NQR_line_MHz": 18.8}, "Ge": {"Vzz_1e21_V_per_m2": -0.53, "asymmetry": 0.11, "isotope": "73Ge", "quadrupole_coupling_size_MHz": 2.52, "highest_NQR_line_MHz": 0.419}, "Se": {"Vzz_1e21_V_per_m2": 24.7, "asymmetry": 0.03}, "S": {"Vzz_1e21_V_per_m2": 10.4, "asymmetry": 0.07, "Vzz_axis": "towards a neighbouring Ge", "isotope": "33S", "quadrupole_coupling_size_MHz": 17.5, "highest_NQR_line_MHz": 8.77}}}, "ground_state": {"method": "r²SCAN", "program": "our DFT code", "energy_above_hull_meV_per_atom": 84, "magnetic_order": "antiferromagnetic"}, "notes_on_the_results": {"notes": ["Among the atoms of S, Vzz lies along 2 different directions.", "By Löwdin's projections, S's p orbital along the axis of Vzz holds 1.37 electrons, and the two across it 1.67 each on average. These counts move charge from anions to cations, so they compare only between sites with like neighbours, and to about 0.03 electron. In our tests such counts followed large changes of a gradient, but not always those of about 10%.", "The gradient at Ni1 and Ni2 is less sure than the known error says. In our repeats of gradients over 0.3 × 10²¹ V/m² that passed our other checks, our DFT code's and VASP's sizes differed by over a quarter at 17 of 48 sites of Ni and 12 of 44 of Ir, against 4% of all others."]}, "run_times": {"this_property": ["Our DFT code, r²SCAN single point with electric field gradients (16 atoms, 144 k-points, spin-polarised): 88 s on 16 vCPUs (AMD EPYC).", "Our DFT code, r²SCAN single point (16 atoms, 144 k-points, spin-polarised): 1.9 min on 16 vCPUs (AMD EPYC).", "Together these used 54 vCPU-minutes."]}}